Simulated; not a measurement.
{"material": "amorphous As₄₅Se₅₅", "nominal_atomic_percent": {"As": 45.0, "Se": 55.0}, "how_its_cells_were_made": "A learned potential (a NEP) cooled 6 melts of about 100 atoms (starting temperature 1200 K) at 0.7 K/ps, under 0.3 GPa, and another, PET-MAD, annealed them. VASP, in r²SCAN+rVV10 without spin, then relaxed each glass's atoms and volume at 0 K. The melts were cooled under a load, which was chosen to bring six trial glasses near their measured densities. So fast a quench leaves more disorder than a real glass has, and the composition may really crystallise or unmix.", "cell": "Number 2 of 6. One cell's values scatter about the glass's.", "atoms_in_the_cell": {"As": 46, "Se": 56}, "structure": {"method": "A learned potential's quench, last relaxed in r²SCAN+rVV10 by our DFT code.", "cubic_cell_side_angstrom": 14.32, "positions_angstrom": {"As": [[8.61, 11.08, 4.19], [9.04, 10.54, 11.23], [6.8, 13.83, 2.42], [7.1, 7.2, 0.51], [2.93, 1.24, 12.27], [3.37, 10.26, 9.64], [10.68, 4.67, 3.07], [11.77, 14.13, 9.93], [13.59, 1.64, 5.79], [6.08, 11.93, 6.57], [9.01, 7.71, 7.3], [14.05, 6.25, 1.31], [5.61, 4.0, 11.72], [12.98, 13.36, 14.21], [6.02, 2.25, 4.31], [10.24, 7.88, 3.92], [5.11, 13.3, 9.98], [7.37, 5.83, 6.89], [0.04, 2.63, 8.01], [2.75, 7.36, 1.78], [13.15, 12.72, 6.17], [10.05, 12.52, 12.35], [10.44, 0.61, 6.93], [4.49, 5.74, 13.2], [5.57, 8.25, 6.05], [10.62, 1.66, 1.8], [13.6, 8.34, 2.65], [7.25, 2.33, 7.86], [11.46, 7.97, 11.27], [10.24, 6.12, 10.04], [1.11, 10.82, 8.8], [7.8, 2.15, 13.71], [5.35, 6.88, 3.92], [1.33, 11.07, 0.9], [4.82, 12.07, 0.03], [0.28, 3.81, 13.0], [3.63, 1.24, 1.63], [1.94, 3.98, 5.75], [0.85, 14.14, 2.94], [4.96, 7.07, 9.31], [1.28, 10.36, 6.39], [7.99, 12.98, 13.66], [14.13, 5.9, 11.67], [9.08, 11.82, 8.12], [2.01, 8.79, 11.13], [12.42, 3.06, 11.91]], "Se": [[1.29, 1.43, 1.13], [12.28, 6.55, 13.06], [4.18, 1.21, 10.19], [4.58, 10.34, 5.43], [6.01, 11.6, 2.1], [5.3, 2.82, 6.53], [1.89, 3.2, 11.31], [5.7, 7.79, 12.91], [5.38, 14.21, 4.32], [3.75, 7.14, 7.2], [9.01, 13.29, 3.31], [0.74, 12.48, 13.34], [1.18, 7.6, 14.23], [11.27, 2.33, 5.5], [6.98, 10.58, 8.37], [1.68, 5.29, 2.34], [12.86, 4.62, 10.03], [8.25, 7.55, 9.58], [2.55, 12.5, 2.41], [5.84, 5.22, 0.93], [1.51, 8.7, 3.44], [12.19, 3.52, 1.58], [0.11, 3.3, 4.3], [8.87, 4.07, 7.31], [0.33, 8.6, 9.38], [13.18, 12.95, 2.28], [11.12, 6.64, 7.85], [10.51, 1.72, 9.09], [10.08, 1.31, 13.77], [13.61, 13.77, 8.37], [11.48, 11.47, 13.95], [3.06, 6.65, 10.74], [3.39, 10.13, 14.32], [6.52, 11.24, 12.81], [10.34, 10.05, 2.85], [7.25, 5.48, 4.47], [0.52, 4.92, 7.46], [4.34, 13.18, 7.68], [13.44, 1.01, 11.24], [10.63, 10.46, 9.4], [5.37, 4.67, 9.44], [8.85, 3.21, 2.35], [4.37, 2.38, 13.92], [12.53, 7.31, 4.55], [10.21, 6.68, 1.82], [13.17, 10.31, 6.4], [4.0, 3.07, 3.21], [7.23, 0.37, 12.13], [7.99, 4.03, 12.17], [3.3, 12.17, 11.11], [1.22, 12.75, 5.88], [9.66, 8.7, 12.65], [2.18, 1.96, 7.04], [8.11, 0.66, 6.33], [10.12, 11.03, 6.08], [6.44, 8.5, 2.53]]}}, "density": {"method": "The volume that VASP's r²SCAN+rVV10 gave after the learned potential's quench.", "known_error": "It was about 4% under the measured density in 32 chalcogenide glasses and films.", "g_per_cm3": 4.45}, "thermal_conductivity": {"method": "Calculated by the harmonic theory of Allen and Feldman, in r²SCAN+rVV10 without spin, by our plane-wave PAW DFT code. That relaxed the cell's atoms again at its volume, to 0.003 eV/Å, and found its force constants by perturbation theory, at 300 eV and Γ. They were interpolated to 4×4×4 wavevectors, with the long-ranged forces of the Born charges. A mode's diffusivity sums its couplings to the others by the heat flux, and we gave that sum's delta function a Gaussian's standard deviation of 0.38 meV, which is four spacings of the lower half of the modes. The modes have Bose–Einstein statistics, and the structure is frozen at every temperature. Anharmonicity, the long free paths of sound waves, any electrons' heat and a film's interfaces are left out.", "known_error": "It usually reads low, and it failed its check on changes. For about 35 chalcogenide glasses and films at room temperature, it gave a median of about 0.75 of the measured value, and 0.6 to 1.15 for eight in ten. Most bulk selenides read about 0.7, as did Ge₂Sb₂Te₅, the best-measured film, while one laboratory's films and two Te-rich glasses mostly read high. It followed the changes among bulk Ge–Ga–Se glasses, but among like tellurides it did worse than assuming none. Other temperatures are unchecked, and many such glasses soften or crystallise below 600 K.", "at_300_k_w_per_m_k": 0.158, "along_x_y_and_z_at_300_k_w_per_m_k": [0.161, 0.162, 0.151], "by_temperature_w_per_m_k": {"100 K": 0.14, "150 K": 0.15, "200 K": 0.154, "250 K": 0.156, "300 K": 0.158, "400 K": 0.159, "500 K": 0.16, "600 K": 0.16}}, "dielectric_response": {"method": "Perturbation theory in r²SCAN+rVV10 by our DFT code, on one shifted k-point, with the ions' part from the harmonic modes at Γ. One soft mode can dominate that part in a cell.", "known_error": "These weren't checked against measurements, and defect levels in a quenched cell's gap can inflate them. In 99 chalcogenide cells the electronic constant was a median 6% above that of a method in VASP, and the static one 9%.", "electronic_dielectric_constant": 8.58, "static_dielectric_constant": 11.1, "mean_born_charges_e": {"As": 1.48, "Se": -1.21}}, "run_times": ["r²SCAN+rVV10 relaxation, perturbation theory with a field and Allen–Feldman sums in our DFT code (102 atoms): 1,135 s on 16 vCPUs (AMD EPYC)."]}